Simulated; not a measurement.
{"formula": "CsMg4Mn6O15", "space_group": "Im-3m", "property": "optical response and colour of a metal", "method": {"name": "r²SCAN+U (U = 1.7 eV on Mn)", "program": "dft", "known_error": "In our tests on 21 metals, its reflectance near 633 nm missed the measured one by 4 percentage points in the median, but by 19 to 28 in copper, TiN and AuAl₂, and in an earlier test by 38 in VN."}, "notes": ["The spectrum is that of independent particles, without local fields or spin–orbit coupling. The free electrons' damping isn't calculated, but taken as 0.1 eV. The transitions between bands are smeared by 0.1 eV, and their lifetimes, which would smooth peaks and dips, are left out.", "A reflectance is a flat surface's at normal incidence, and the colour is that of its mirror reflection in daylight. They and ε are means over polarisations. The film is free-standing and has that mean ε, and the sunlight is AM1.5G. The sphere is far smaller than the wavelength, and a value for a range is a mean over photon energy.", "These are the figures of the magnetic order that is given, and can change much with that order. The plasma energy and colour can be far off if the moments are false.", "The lowest plasmon is taken as the first energy at which ε₁ rises through zero with an ε₂ under 2, or under 5 if that zero is sharp. The strongest peak of energy loss can lie far higher.", "The remaining notes are on the crystal's structure and ground state.", "r²SCAN+U can choose the wrong magnetic order, or give one to a crystal that really has none."], "caution": "The crystal's structure or ground state is in some doubt; see the notes after the results.", "values": {"unscreened_plasma_energy_of_free_electrons_eV": 2.36, "lowest_plasmon_eV": 1.32, "interband_onset_eV": null, "width_of_clear_window_above_plasmon_eV": 0.0, "reflectance_percent": {"450 nm": 16, "550 nm": 10, "633 nm": 8, "650 nm": 7}, "permittivity_at_633_nm": {"ε1": 2.9, "ε2": 0.91}, "interband_ε2": {"0.5 eV": 19, "0.75 eV": 4.6, "1 eV": 2.3, "1.25 eV": 1.5, "1.5 eV": 1.2, "2 eV": 0.87, "3 eV": 2.5, "5 eV": 7.3}, "colour_CIELAB": {"L*": 38, "a*": 0, "b*": -14, "C*": 14}, "sunlight_absorbed_by_an_opaque_piece_percent": 76, "daylight_through_a_10_nm_film_percent": 89, "absorption_of_a_small_sphere_in_water_um2_per_um3": {"400 to 700 nm": 5.7, "700 to 1350 nm": 19}, "mean_interband_ε2_from_800_to_2500_nm": 4.0}, "structure": {"cell": {"a": 8.319}, "sites": [["Cs", "2a", 0, 0, 0], ["Mg", "8c", 0.25, 0.25, 0.25], ["Mn", "12d", 0.25, 0, 0.5], ["O", "6b", 0, 0.5, 0.5], ["O", "24h", 0, 0.2707, 0.2707]], "relaxed_in": "r²SCAN+U (U = 1.7 eV on Mn)", "starting_structure": "a calculated one from the Materials Cloud three-dimensional crystals database, as copied in the data set Massive Atomic Diversity"}, "ground_state": {"method": "r²SCAN+U", "program": "dft", "energy_above_hull_meV_per_atom": 0, "magnetic_order": "ferromagnetic"}, "notes_on_the_results": {"notes": ["With the transitions between bands, the lowest plasmon lies at 1.32 eV, where the mean ε₁ rises through zero and ε₂, with the free electrons' part, is 1.6.", "Up to 8 eV, the mean ε₂ of the transitions between bands has local peaks of 24 at 0.4 eV, 2.5 at 3.0 eV, 7.4 at 5.0 eV and 3.6 at 6.5 eV. It is already over 1 at 0.3 eV, the lowest energy that is looked at, so no onset is given. But it falls under 1 higher up. Counting only energies below 5 eV, it stays there longest from 1.64 eV, and that stretch ends at 2.59 eV. It is over 1 at the plasmon, so no clear window, in which it would stay under 1, opens there.", "Between 0.5 and 5 eV, a small sphere of it in water absorbs with its most prominent peak at 1.05 eV, where its cross-section for each volume is 42 μm² per μm³ and ε is −2.9 + 2.5i. The sphere's plasmon needs ε₁ near −3.5 and a small ε₂.", "The remaining notes are on the crystal's structure and ground state.", "The crystal comes out as a metal with its U, which suits insulators: a U favours moments, and an order of charges or orbitals that would open a gap can be missed."]}, "run_times": {"this_property": ["r²SCAN+U single point with independent-particle optics (26 atoms, 6×6×6 k-mesh, 125 empty bands, spin-polarised): 35 min on 16 vCPUs (AMD EPYC)."]}}